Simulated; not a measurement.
{"formula": "VFeIrGa", "space_group": "F-43m", "property": "relaxed structure and formation energy", "method": {"name": "r²SCAN", "program": "dft", "known_error": "On magnetic metals in our tests, it missed measured formation enthalpies by 0.08 eV per atom and volumes by 2% on average. Its competing phases and elements may have used any of our builds. Put on one zero, their energies agreed within 0.13 meV per atom in nine of ten, but about one magnetic run in fifty ended in another state."}, "notes": ["A learned potential took the relaxation's first steps, and DFT finished it. No distortion of lower symmetry was looked for, except any that an order of spins or orbitals brings, so the crystal may be unstable against one.", "The values with spin–orbit coupling rest on a further run, with no atom moved and the spins started along c. All the others leave it out.", "The hull is built from a list of measured and predicted phases of these elements, in the same method. Most of those were relaxed by a learned potential and then loosely by DFT, which in a few left the potential's cell as it was.", "In our tests the cohesive energies of 22 transition metals missed by 0.4 eV per atom on average, and a compound carries its elements' errors in proportion.", "The states at the Fermi level are averaged over about 0.1 eV.", "Our list of phases has no other structure of this formula, so none was compared.", "r²SCAN puts the magnetic metals Cr, Fe and Co too low in energy beside many of their compounds, so one that has been made can seem unstable, most of all where that element is among its competing phases. In our tests, the formation energies of CoSb, Co₂P, Zr₂Co, HfCo₂, FeGe, FeSi and Cr₃Si lay about 0.1 to 0.2 eV per atom above measured ones, but those of Pt's alloys with Cr or Fe (CrPt₃, FePt, FePt₃ and Fe₃Pt) lay about as far below.", "r²SCAN can give a metal moments that are too large, or that the real one lacks, and can choose the wrong order."], "caution": "Some of these results are doubtful; see the notes after them.", "structure": {"cell": {"a": 5.95}, "sites": [["V", "4a", 0, 0, 0], ["Fe", "4c", 0.25, 0.25, 0.25], ["Ir", "4d", 0.75, 0.75, 0.75], ["Ga", "4b", 0.5, 0.5, 0.5]], "relaxed_in": "r²SCAN", "before_relaxation": {"source": "a calculated one from the Open Quantum Materials Database", "space_group": "F-43m", "cell": {"a": 5.936}, "sites": [["V", "4a", 0, 0, 0], ["Fe", "4c", 0.25, 0.25, 0.25], ["Ir", "4d", 0.75, 0.75, 0.75], ["Ga", "4b", 0.5, 0.5, 0.5]]}}, "values": {"formation_energy_eV_per_atom": -0.4, "energy_above_hull_meV_per_atom": 14, "cohesive_energy_eV_per_atom": 5.22, "band_gap_eV": 0.0, "states_at_fermi_level_per_eV_per_atom": 0.37, "unenhanced_sommerfeld_coefficient_mJ_per_K2_per_mol_of_atoms": 0.88, "density_g_per_cm3": 11.63, "volume_Å3_per_atom": 13.17, "magnetic_order": "antiferromagnetic", "kind_of_order_is_decided_in_this_method": true, "net_moment_μB_per_formula_unit": 0.0, "formation_energy_with_spin_orbit_eV_per_atom": -0.395, "band_gap_with_spin_orbit_eV": 0.0, "states_at_fermi_level_with_spin_orbit_per_eV_per_atom": 0.38, "dimensions_of_bonding": 3, "is_polar": false, "nearest_neighbours_Å": {"Fe–Ga": 2.58, "V–Fe": 2.58, "V–Ir": 2.58}, "neighbours": {"V": "4 Fe at 2.58 Å, 4 Ir at 2.58 Å and 6 Ga at 2.98 Å", "Fe": "4 V at 2.58 Å, 4 Ga at 2.58 Å and 6 Ir at 2.98 Å", "Ir": "4 V at 2.58 Å, 4 Ga at 2.58 Å and 6 Fe at 2.98 Å", "Ga": "4 Fe at 2.58 Å, 4 Ir at 2.58 Å and 6 V at 2.98 Å"}, "lowest_mixture_of_other_formulas": [{"formula": "Fe3Ga", "space_group": "Pm-3m", "share_of_atoms": 0.333, "formation_energy_eV_per_atom": -0.126, "structure_is_from": "the Materials Project"}, {"formula": "Ir3Ga5", "space_group": "P-4n2", "share_of_atoms": 0.267, "formation_energy_eV_per_atom": -0.517, "structure_is_from": "the Materials Project"}, {"formula": "V3Ir", "space_group": "Pm-3n", "share_of_atoms": 0.2, "formation_energy_eV_per_atom": -0.563, "structure_is_from": "the Materials Project"}, {"formula": "VIr", "space_group": "Cmmm", "share_of_atoms": 0.2, "formation_energy_eV_per_atom": -0.605, "structure_is_from": "the Materials Project"}], "energy_above_that_mixture_meV_per_atom": 14}, "notes_on_the_results": {"notes": ["The formation energy is relative to bcc V, ferromagnetic bcc Fe, fcc Ir and α-Ga.", "In its magnetic order, a distortion strains the crystal by up to 2.2%, which is averaged out in the structure that is given."]}, "run_times": {"relaxation_and_ground_state": ["The learned potential PET-OMat, first guess at the structure, which DFT may not use (4 atoms): 9 s on 4 vCPUs (AMD EPYC).", "r²SCAN single point, 4 runs (4 atoms, spin-polarised): from 12 s (6×6×6 k-mesh) to 21 s (1,024 k-points, light settings) on 4 vCPUs, summing to 66 s.", "r²SCAN relaxation (4 atoms, 9×9×9 k-mesh, spin-polarised, 5 steps): 13 s on 4 vCPUs (Intel Xeon).", "r²SCAN relaxation, 2 runs (spin-polarised): 13 s (4 atoms, 16×16×16 k-mesh, 5 steps) and 15 s (8 atoms, 392 k-points, 6 steps) on 16 vCPUs (AMD EPYC).", "r²SCAN single point, 8 runs: from 6 s (4 atoms, 1,024 k-points, light settings) to 52 s (8 atoms, 810 k-points, spin-polarised) on 4 vCPUs, summing to 3.0 min.", "r²SCAN single point (16 atoms, 256 k-points, spin-polarised, light settings): 12 s on 16 vCPUs (AMD EPYC).", "r²SCAN single point with band energies (8 atoms, 810 k-points, bands at 207 k-points, spin-polarised): 24 s on 16 vCPUs (Intel Xeon).", "r²SCAN single point with density of states (8 atoms, 245 k-points, 1,960-point k-mesh for the density of states, spin-polarised): 18 s on 16 vCPUs (AMD EPYC).", "r²SCAN+SOC single point with density of states (8 atoms, 245 k-points, 1,960-point k-mesh for the density of states): 28 s on 16 vCPUs (AMD EPYC).", "Together these used 47 vCPU-minutes."]}}